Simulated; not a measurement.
{"material": "amorphous SiO₂/largely crystalline HfO₂ with an oxide layer of 50% B and 50% Bi", "family": "dipole layers between amorphous silica and largely crystalline hafnia", "design": {"dopant": "Bi", "codopant": "B", "share": 50}, "added_cations_1e14_per_cm2": {"B": 3.63, "Bi": 3.63}, "method": "Learned potentials made this structure. NEP89 quenched the two films, and PET-MAD relaxed them, and then, with every mass set to 25 u, melted the middle of the stack at 5000 K, held it at 3200 K for 4.5 ps, cooled it to 1400 K in 9 ps and then to 100 K, and relaxed it. r²SCAN at 500 eV (PAW, Γ point, dipole correction) then relaxed it for up to 12 steps, towards 0.12 eV/Å. Atoms tagged 0 stayed where the potentials put them, and those tagged 2 moved as one body. The undoped stacks' and crystalline oxides' values were calculated beforehand in the DFT code, with the same PAW files. A threshold shift is the vacuum step of a blank, which is the same stack with a layer of HfO₂, less this stack's.", "check_against_measurements": "This method missed its check: for six elements, differences between mean shifts were 0.32 V off, where 0.25 was allowed and predicting no change gives 0.44. That supports a large change's direction, and not its size. The other quantities are unchecked. No measured shift was compared for B. No measured shift was compared for Bi.", "limits": "There is no silicon channel, gate metal or fixed charge, and the layer was put at the interface by hand. The potentials have no explicit long-range electrostatics. PET-MAD's energies favour large dipoles more than r²SCAN's do, so it probably exaggerates differences between layers. The slab's free faces can set its gap. The melt's height is fixed by an assumed volume for each oxide, which the added thickness mostly repeats.", "note": "This is one small glass. Its step scatters from glass to glass by 0.6 to 1.2 V, depending on the layer, so only the mean of many is a prediction. A state's shares are as the DFT code divides it among the atoms, and another division would give other shares.", "zero_of_the_shifts": "The blank only adds HfO₂ to HfO₂, which should shift nothing, yet its vacuum step lies 0.26 ± 0.05 V from that of the stack with no layer, for an unknown cause. So the zero of these shifts is unsure by about that much, and those from the blank were mostly more negative than the measured ones.", "threshold_shift_of_all_cells_V": {"mean": -0.601, "standard_error": 0.066, "cells": 128, "mean_from_the_stack_with_no_layer": -0.336}, "r2SCAN": {"vacuum_step_hafnia_less_silica_eV": -1.587, "slab_gap_eV": 3.489, "highest_filled_state_shares": {"Si": 0.04, "O": 0.93, "Hf": 0.0, "B": 0.0, "Bi": 0.03}, "lowest_empty_state_shares": {"Si": 0.01, "O": 0.41, "Hf": 0.46, "B": 0.0, "Bi": 0.12}, "threshold_shift_V": 0.195, "largest_force_left_eV_per_angstrom": 0.059, "dopants": {"B": {"effective_coordination_number": 2.95, "oxygen_bond_angstrom": 1.364, "share_of_its_oxygens_on_Si": 0.25, "share_of_its_oxygens_on_Hf": 0.75}, "Bi": {"effective_coordination_number": 3.74, "oxygen_bond_angstrom": 2.206, "share_of_its_oxygens_on_Si": 0.27, "share_of_its_oxygens_on_Hf": 0.73}}, "Si_O_Si_bridges": 45, "oxygens_on_one_Si": 6, "O_O_bonds": 0}, "structure_from_the_learned_potentials": {"cell_angstrom": [10.5, 10.5, 29.0], "elements": "Si O O O O O O O O O Si Si O Si O O O O O Si O O Si Si Si O O Si O O O O O Si Si Si Si O O O Si O Si O O Si O Si O O O O O O O Si Si O O Si O Si Si O O Si O O O O O Si Hf Hf O Hf Hf O O O Hf O Hf O O O O O O O O O O O Hf Hf O O O O O O O O O O O Hf O O O Hf O Hf Hf O Hf O O Hf O Hf Hf O O Hf O O Hf O O Hf Hf O Hf O O O Hf O Hf O O Hf B O O O O B Bi B O O B O O O Bi O Bi Bi O O", "tags": "01001000000011111010000110011010001111010101011010101011001001100001111011121212221222222221112211222112122112121211121212221112211121211112122111111111111111111111", "positions_angstrom": [[1.001, 0.464, 6.178], [0.706, 8.922, 9.719], [0.733, 9.462, 5.551], [10.414, 1.648, 5.837], [1.469, 9.657, 11.995], [9.079, 9.995, 8.515], [3.467, 5.588, 7.39], [7.79, 6.24, 5.19], [2.524, 7.428, 5.565], [0.857, 7.606, 7.503], [3.625, 1.691, 6.642], [9.263, 5.832, 5.773], [4.736, 2.877, 12.639], [1.216, 0.725, 12.528], [4.877, 0.233, 12.539], [6.653, 4.537, 12.071], [7.696, 6.872, 11.356], [1.061, 4.887, 7.74], [8.418, 0.304, 11.761], [0.24, 6.236, 8.133], [2.949, 3.075, 7.128], [9.174, 3.035, 7.87], [0.988, 7.881, 5.9], [7.779, 5.293, 11.195], [2.827, 5.551, 10.946], [4.939, 6.402, 5.242], [7.831, 2.153, 5.812], [9.301, 1.413, 11.071], [0.035, 6.182, 9.716], [4.55, 7.909, 7.322], [4.624, 1.581, 10.292], [6.599, 3.22, 7.87], [0.977, 0.293, 7.784], [2.572, 4.368, 8.003], [5.192, 4.441, 12.765], [0.1, 10.255, 9.008], [0.077, 5.793, 11.293], [4.588, 9.535, 9.842], [10.41, 6.859, 5.18], [2.542, 7.218, 10.779], [3.802, 6.824, 6.357], [8.33, 2.432, 10.174], [9.294, 2.764, 6.246], [7.715, 4.803, 9.626], [5.089, 1.95, 5.974], [5.622, 8.481, 10.543], [2.907, 4.582, 9.606], [7.906, 3.385, 8.847], [10.488, 1.758, 12.231], [3.947, 0.714, 7.875], [5.34, 8.41, 12.119], [9.305, 6.053, 7.397], [10.5, 0.966, 10.017], [6.349, 5.993, 7.352], [1.451, 5.043, 11.674], [4.221, 1.546, 11.884], [7.565, 9.588, 8.846], [6.233, 4.165, 5.415], [0.233, 7.347, 11.922], [6.339, 5.727, 5.745], [6.504, 0.295, 8.62], [4.939, 0.455, 9.135], [1.333, 8.318, 11.083], [2.498, 0.951, 5.73], [7.126, 8.416, 7.827], [6.422, 2.822, 6.283], [9.533, 4.225, 5.52], [9.311, 4.936, 11.751], [5.532, 7.143, 9.63], [4.107, 5.32, 11.884], [1.025, 0.433, 14.14], [5.906, 7.376, 8.057], [1.865, 2.795, 19.636], [8.989, 2.882, 19.633], [0.404, 0.557, 16.33], [8.856, 7.019, 23.391], [5.733, 7.778, 19.738], [1.852, 8.273, 21.807], [3.336, 9.618, 20.168], [1.856, 0.298, 22.001], [3.605, 9.685, 22.29], [5.355, 8.273, 21.809], [5.212, 5.461, 16.237], [0.108, 5.869, 23.814], [3.605, 3.062, 23.762], [8.855, 5.546, 22.005], [0.105, 8.309, 23.763], [5.354, 3.022, 21.805], [7.101, 3.061, 23.761], [7.105, 8.311, 23.766], [3.606, 0.622, 23.815], [3.937, 7.167, 16.184], [3.493, 4.54, 20.029], [7.087, 9.707, 16.435], [3.606, 4.434, 22.29], [0.105, 9.684, 22.293], [9.628, 6.631, 16.864], [9.223, 9.112, 17.949], [0.106, 3.06, 23.76], [7.104, 0.622, 23.82], [1.856, 3.024, 21.805], [7.466, 6.886, 19.37], [0.147, 4.171, 20.139], [3.606, 5.871, 23.818], [6.034, 1.482, 18.865], [8.854, 8.273, 21.809], [5.357, 0.297, 22.001], [0.085, 0.101, 18.324], [0.272, 1.642, 19.72], [5.354, 5.548, 22.002], [8.774, 1.227, 18.382], [7.105, 9.684, 22.295], [3.803, 2.162, 19.733], [1.857, 7.018, 23.389], [8.831, 8.232, 19.698], [8.083, 7.555, 14.265], [5.144, 8.891, 16.207], [8.854, 0.297, 22.006], [4.717, 0.535, 16.81], [5.356, 1.769, 23.389], [9.874, 9.342, 15.019], [8.855, 1.769, 23.39], [5.355, 7.019, 23.391], [7.104, 5.872, 23.815], [1.516, 8.862, 17.912], [4.21, 0.379, 18.834], [2.262, 1.002, 18.144], [0.106, 0.621, 23.816], [1.856, 1.77, 23.388], [5.12, 5.758, 18.898], [0.191, 9.483, 20.145], [1.779, 8.092, 19.728], [7.104, 4.434, 22.29], [5.062, 8.954, 18.32], [0.106, 4.434, 22.29], [5.381, 9.249, 14.282], [7.181, 3.864, 20.143], [0.041, 6.928, 19.665], [8.369, 8.052, 16.117], [1.858, 5.548, 21.999], [10.361, 5.443, 18.267], [3.601, 8.312, 23.76], [8.854, 3.023, 21.807], [5.46, 3.471, 19.252], [2.325, 4.828, 17.351], [7.145, 9.074, 10.329], [6.458, 7.131, 16.435], [5.85, 3.83, 17.332], [1.473, 3.857, 17.891], [3.952, 5.765, 19.594], [1.862, 7.78, 16.065], [5.178, 9.483, 12.997], [3.022, 9.551, 15.737], [1.85, 6.098, 17.707], [0.159, 10.412, 15.126], [3.512, 6.986, 19.975], [5.25, 4.913, 14.32], [2.618, 1.473, 12.202], [7.072, 1.288, 16.988], [3.377, 4.556, 16.615], [8.565, 8.497, 12.496], [2.699, 1.107, 15.972], [9.031, 4.02, 18.071], [7.103, 9.29, 20.21]]}, "structure_after_r2SCAN": {"cell_angstrom": [10.5, 10.5, 29.0], "elements": "Si O O O O O O O O O Si Si O Si O O O O O Si O O Si Si Si O O Si O O O O O Si Si Si Si O O O Si O Si O O Si O Si O O O O O O O Si Si O O Si O Si Si O O Si O O O O O Si Hf Hf O Hf Hf O O O Hf O Hf O O O O O O O O O O O Hf Hf O O O O O O O O O O O Hf O O O Hf O Hf Hf O Hf O O Hf O Hf Hf O O Hf O O Hf O O Hf Hf O Hf O O O Hf O Hf O O Hf B O O O O B Bi B O O B O O O Bi O Bi Bi O O", "tags": "01001000000011111010000110011010001111010101011010101011001001100001111011121212221222222221112211222112122112121211121212221112211121211112122111111111111111111111", "positions_angstrom": [[1.001, 0.464, 6.178], [0.698, 8.946, 9.696], [0.733, 9.462, 5.551], [10.414, 1.648, 5.837], [1.479, 9.698, 11.955], [9.079, 9.995, 8.515], [3.467, 5.588, 7.39], [7.79, 6.24, 5.19], [2.524, 7.428, 5.565], [0.857, 7.606, 7.503], [3.625, 1.691, 6.642], [9.263, 5.832, 5.773], [4.713, 2.883, 12.652], [1.245, 0.788, 12.413], [4.765, 0.26, 12.642], [6.639, 4.45, 11.933], [7.636, 6.845, 11.4], [1.061, 4.887, 7.74], [8.566, 0.189, 11.595], [0.24, 6.236, 8.133], [2.949, 3.075, 7.128], [9.174, 3.035, 7.87], [0.988, 7.881, 5.9], [7.783, 5.278, 11.157], [2.813, 5.58, 10.954], [4.939, 6.402, 5.242], [7.831, 2.153, 5.812], [9.341, 1.422, 11.009], [0.04, 6.197, 9.713], [4.55, 7.909, 7.322], [4.73, 1.575, 10.298], [6.599, 3.22, 7.87], [0.977, 0.293, 7.784], [2.572, 4.368, 8.003], [5.223, 4.436, 12.707], [0.095, 10.276, 9.0], [0.059, 5.843, 11.295], [4.544, 9.541, 9.807], [10.41, 6.859, 5.18], [2.521, 7.253, 10.802], [3.802, 6.824, 6.357], [8.322, 2.44, 10.178], [9.294, 2.764, 6.246], [7.762, 4.826, 9.583], [5.089, 1.95, 5.974], [5.564, 8.482, 10.51], [2.887, 4.609, 9.618], [7.906, 3.385, 8.847], [10.475, 1.797, 12.196], [3.947, 0.714, 7.875], [5.243, 8.454, 12.08], [9.305, 6.053, 7.397], [10.555, 1.039, 9.957], [6.349, 5.993, 7.352], [1.437, 5.116, 11.713], [4.223, 1.566, 11.851], [7.565, 9.588, 8.846], [6.233, 4.165, 5.415], [0.147, 7.427, 11.869], [6.339, 5.727, 5.745], [6.504, 0.295, 8.62], [4.948, 0.454, 9.121], [1.303, 8.356, 11.065], [2.498, 0.951, 5.73], [7.126, 8.416, 7.827], [6.422, 2.822, 6.283], [9.533, 4.225, 5.52], [9.308, 4.957, 11.734], [5.498, 7.13, 9.622], [4.096, 5.338, 11.901], [1.223, 0.564, 14.036], [5.906, 7.376, 8.057], [2.281, 2.803, 19.489], [9.399, 2.904, 19.475], [0.822, 0.535, 16.239], [9.287, 7.048, 23.236], [6.141, 7.838, 19.572], [2.283, 8.303, 21.651], [3.772, 9.653, 20.016], [2.287, 0.328, 21.846], [4.036, 9.715, 22.135], [5.786, 8.303, 21.653], [5.59, 5.489, 16.142], [0.539, 5.899, 23.659], [4.036, 3.092, 23.606], [9.286, 5.576, 21.849], [0.536, 8.338, 23.608], [5.784, 3.052, 21.65], [7.532, 3.091, 23.605], [7.536, 8.341, 23.611], [4.037, 0.652, 23.66], [4.309, 7.21, 16.044], [3.938, 4.577, 19.863], [7.459, 9.726, 16.355], [4.036, 4.464, 22.135], [0.536, 9.713, 22.137], [10.014, 6.688, 16.853], [9.634, 9.152, 17.842], [0.537, 3.09, 23.604], [7.535, 0.651, 23.664], [2.287, 3.053, 21.65], [7.86, 6.919, 19.188], [0.563, 4.199, 19.996], [4.037, 5.901, 23.662], [6.448, 1.51, 18.683], [9.285, 8.303, 21.653], [5.788, 0.327, 21.845], [0.478, 0.136, 18.212], [0.677, 1.671, 19.594], [5.785, 5.578, 21.846], [9.178, 1.268, 18.21], [7.536, 9.714, 22.139], [4.222, 2.193, 19.586], [2.288, 7.048, 23.233], [9.258, 8.219, 19.554], [8.702, 7.286, 14.273], [5.54, 8.935, 16.04], [9.285, 0.327, 21.85], [5.08, 0.574, 16.639], [5.787, 1.799, 23.233], [10.035, 9.505, 14.914], [9.286, 1.799, 23.235], [5.786, 7.049, 23.235], [7.534, 5.902, 23.659], [1.972, 8.895, 17.761], [4.614, 0.42, 18.66], [2.67, 1.044, 18.003], [0.537, 0.651, 23.66], [2.287, 1.8, 23.233], [5.507, 5.806, 18.653], [0.627, 9.507, 20.002], [2.216, 8.125, 19.58], [7.535, 4.464, 22.135], [5.443, 8.987, 18.147], [0.537, 4.464, 22.134], [5.963, 9.334, 14.101], [7.596, 3.89, 19.98], [0.482, 6.951, 19.553], [8.767, 8.052, 16.044], [2.289, 5.578, 21.843], [10.792, 5.454, 18.164], [4.032, 8.342, 23.605], [9.285, 3.053, 21.651], [5.879, 3.489, 19.09], [2.722, 4.84, 17.215], [7.089, 9.058, 10.31], [6.821, 7.185, 16.266], [6.268, 3.83, 17.168], [1.876, 3.871, 17.759], [4.375, 5.802, 19.406], [2.267, 7.812, 15.922], [5.305, 9.542, 12.951], [3.438, 9.573, 15.482], [2.247, 6.116, 17.542], [0.415, 10.492, 15.026], [3.944, 7.009, 19.833], [5.446, 4.94, 14.231], [2.604, 1.545, 11.97], [7.488, 1.319, 16.801], [3.783, 4.553, 16.501], [8.433, 8.453, 12.569], [3.062, 1.125, 15.798], [9.47, 4.027, 17.919], [7.526, 9.31, 20.051]]}, "run_times": ["melt and quench of 2 cells with the learned potential PET-MAD, 64 runs (164 atoms): 2,165 to 8,249 s each on 4 vCPUs (AMD EPYC, Intel Xeon).", "r²SCAN relaxation, 128 runs (164 atoms): 113 to 926 s each on 16 vCPUs (AMD EPYC, Intel Xeon).", "HSE06 single point, 4 runs (164 atoms): 850 to 1,168 s each on 16 vCPUs (Intel Xeon)."]}